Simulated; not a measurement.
{"formula": "La8RuZn2", "space_group": "C2/m", "property": "Mössbauer parameters", "of": {"nucleus": "99Ru"}, "method": {"name": "r²SCAN", "program": "dft", "known_error": "In our tests its isomer shifts missed 11 measured ones by 0.06 mm/s on average, of a range of 1.9."}, "notes": ["The parameters are for atoms at rest. Velocities are for the γ ray of 89.4 keV. The coupling is eQVzz, for the excited level's tabulated quadrupole moment Q of +231 mb (Stone, IAEA, INDC(NDS)-0833, 2021).", "The isomer shift is against Ru metal, from the density at the nucleus by a straight line that is fitted to the measured shifts of 11 sites. Four of those are complex ions, which we calculated in salts of our own choice. We haven't compared this nucleus's calculated couplings with measured ones.", "Where the asymmetry is near 1, the signs and Vzz's axis say little."], "structure": {"cell": {"a": 18.467, "b": 4.953, "c": 7.455, "beta": 93.14}, "sites": [["La", "4i", 0.096, 0, 0.4724], ["La", "4i", 0.1456, 0, 0.9882], ["La", "4i", 0.2844, 0, 0.6902], ["La", "4i", 0.4871, 0, 0.2265], ["Ru", "2a", 0, 0, 0], ["Zn", "4i", 0.3144, 0, 0.2724]], "relaxed_in": "r²SCAN", "starting_structure": "a calculated one from the Alexandria database"}, "values": {"sites": {"Ru": {"isomer_shift_mm_per_s": 0.2, "quadrupole_coupling_mm_per_s": 0.96, "Vzz_1e21_V_per_m2": 12.4, "asymmetry": 0.87, "Vzz_axis": "towards a neighbouring La"}}}, "ground_state": {"method": "r²SCAN", "program": "dft", "energy_above_hull_meV_per_atom": 60, "magnetic_order": "none"}, "notes_on_the_results": {"notes": ["By Löwdin's projections, Ru's d orbitals hold 7.47 electrons, and dxy + dx²−y² − (dxz + dyz)/2 − dz² is +0.07, with z along the axis of Vzz. These counts move charge from anions to cations, so they compare only between sites with like neighbours, and to about 0.03 electron. A positive imbalance makes Vzz more positive, but uneven p orbitals, which aren't counted, often outweigh it."]}, "run_times": {"this_property": ["r²SCAN single point with electric field gradients, 2 runs (11 atoms): 12 s (288 k-points) and 28 s (588 k-points) on 16 vCPUs (AMD EPYC).", "r²SCAN single point (11 atoms, 288 k-points): 24 s on 16 vCPUs (AMD EPYC).", "Together these used 17 vCPU-minutes."]}}